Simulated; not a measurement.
{"formula": "La4BiTe2Se", "space_group": "P2/m", "property": "plasma frequency and Fermi velocity", "method": {"name": "r²SCAN+rVV10", "program": "The DFT code and BoltzTraP2 26.3.1", "known_error": "In our tests on 28 metals, its plasma frequencies missed the measured ones by 13% in the median and were mostly too high, most of all in the magnets Fe and FeSn, at 1.7 and 2.6 times the measured."}, "notes": ["BoltzTraP2 interpolated the bands from 4312 irreducible k-points. The sums over the Fermi surface are at 300 K, without spin–orbit coupling. The plasma frequency is Drude's, unscreened. All electrons are taken to have one mean free path λ, which isn't calculated. Correlations that make electrons heavier are left out."], "structure": {"cell": {"a": 7.866, "b": 4.519, "c": 7.87, "beta": 109.27}, "sites": [["La", "2m", 0.2685, 0, 0.767], ["La", "2n", 0.2604, 0.5, 0.2421], ["Bi", "1a", 0, 0, 0], ["Te", "1f", 0, 0.5, 0.5], ["Te", "1g", 0.5, 0, 0.5], ["Se", "1e", 0.5, 0.5, 0]], "relaxed_in": "r²SCAN+rVV10", "starting_structure": "a calculated one from the Alexandria database"}, "values": {"plasma_frequency_eV": 3.14, "rms_fermi_velocity_1e5_m_per_s": 4.95, "resistivity_times_mean_free_path_1e-16_ohm_m2": 26.0, "lowest_plasma_frequency_eV": 2.8, "highest_plasma_frequency_eV": 3.36, "resistivity_times_mean_free_path_along_best_axis_1e-16_ohm_m2": 22.9, "resistivity_times_mean_free_path_along_worst_axis_1e-16_ohm_m2": 31.9}, "ground_state": {"method": "r²SCAN+rVV10", "program": "dft", "energy_above_hull_meV_per_atom": 22, "magnetic_order": "none"}, "notes_on_the_results": {"notes": ["The plasma frequency is 3.36 eV at 16° from c, 3.22 along b and 2.80 at 16° from the normal to the bc plane, with a root mean square of 3.14. On their own k-mesh, these sums have 0.51 states per eV and atom at the Fermi level.", "The resistivity times λ is 22.9 × 10⁻¹⁶ Ω m² at 17° from c, 24.6 along b and 31.9 at 17° from the normal to the bc plane, with a harmonic mean of 26.0."]}, "run_times": {"this_property": ["r²SCAN+rVV10 single point with band energies, 11 runs (8 atoms, 168 k-points): from 12 s (bands at 78 k-points) to 45 s (bands at 1,437 k-points) on 16 vCPUs (AMD EPYC), summing to 5.1 min.", "BoltzTraP2, band interpolation and Boltzmann transport, 4 runs (8 atoms): from 3 s (4 bands, 78 irreducible k-points) to 10 s (5 bands, 1,616 irreducible k-points) on 4 vCPUs (Intel Xeon), summing to 19 s.", "BoltzTraP2, band interpolation and Boltzmann transport (8 atoms, 5 bands, 4,312 irreducible k-points): 72 s on 32 vCPUs (AMD EPYC).", "Together these used 2.0 vCPU-hours."]}}